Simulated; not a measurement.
{"formula": "SrPt2Au4", "space_group": "I4/mmm", "property": "electric field gradients and quadrupole couplings", "method": {"name": "r²SCAN", "program": "dft", "known_error": "These runs use's own PAW data, which differ from the ground state's."}, "notes": ["The gradients are for atoms at rest. Vzz is the tensor's principal value of largest size. A coupling is the size of eQVzz/h, for the isotope's tabulated quadrupole moment Q (Stone, IAEA, INDC(NDS)-0833, 2021).", "Spin–orbit coupling is left out, which can move the gradients at and beside Pt and Au. In our tests it moved some heavy elements' by next to nothing, and Bi's in Bi₂Se₃ by over half.", "We haven't compared a gradient at Pt with measurement, so the known error doesn't cover it."], "caution": "Some of these results are doubtful; see the notes after them.", "structure": {"cell": {"a": 6.989, "c": 5.476}, "sites": [["Sr", "2a", 0, 0, 0], ["Pt", "4d", 0, 0.5, 0.25], ["Au", "8h", 0.3014, 0.3014, 0]], "relaxed_in": "r²SCAN", "starting_structure": "a calculated one from the Alexandria database"}, "values": {"sites": {"Sr": {"Vzz_1e21_V_per_m2": 1.94, "asymmetry": 0.0, "isotope": "87Sr", "quadrupole_coupling_size_MHz": 14.3, "highest_NQR_line_MHz": 2.39}, "Pt": {"Vzz_1e21_V_per_m2": -12.0, "asymmetry": 0.0}, "Au": {"Vzz_1e21_V_per_m2": 23.2, "asymmetry": 0.87, "Vzz_axis": "at right angles to c (towards a neighbouring Sr)", "isotope": "197Au", "quadrupole_coupling_size_MHz": 307, "highest_NQR_line_MHz": 171}}}, "ground_state": {"method": "r²SCAN", "program": "dft", "energy_above_hull_meV_per_atom": 57, "magnetic_order": "none"}, "notes_on_the_results": {"notes": ["By Löwdin's projections in the DFT code, Au's d orbitals hold 9.71 electrons, and dxy + dx²−y² − (dxz + dyz)/2 − dz² is −0.02, with z along the axis of Vzz. These counts move charge from anions to cations, so they compare only between sites with like neighbours, and to about 0.03 electron. A positive imbalance makes Vzz more positive, but uneven p orbitals, which aren't counted, often outweigh it.", "The gradient at Pt is what is left of large parts that cancel.", "The gradient at Au is less sure than the known error says. Those of linear gold(I) were 11 to 38% too small, and those of square-planar gold(III) up to 1.9 mm/s off, most of all where the measured one is near zero.", "At Sr and Pt, a coarser mesh of k-points may change the gradient by up to a quarter, or by 0.04 × 10²¹ V/m² where it is small.", "Where the asymmetry is near 1, Vzz's sign and axis say little."]}, "run_times": {"this_property": ["r²SCAN single point with electric field gradients (7 atoms, 2,880 k-points): 50 s on 4 vCPUs (Intel Xeon).", "r²SCAN single point with electric field gradients on a coarser k-mesh as a check (7 atoms, 1,372 k-points): 23 s on 4 vCPUs (Intel Xeon).", "r²SCAN single point (7 atoms, 9×9×9 k-mesh): 21 s on 4 vCPUs (AMD EPYC).", "Together these used 6.3 vCPU-minutes."]}}